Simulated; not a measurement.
{"material": "Hf₂Ga on 6H-SiC(0001)", "family": "contacts to silicon carbide", "design": {"semiconductor": "6H-SiC", "face": "(0001)", "contact": "Hf2Ga"}, "name": "Hf₂Ga on 6H-SiC(0001)", "semiconductor": "6H-SiC", "semiconductor_face": "(0001)", "contact": "Hf2Ga", "contact_structure": "relaxed from COD 1524524", "contact_space_group": "I4/mcm", "spin": "none, so any magnetic order is left out", "terminating_element": null, "segregated_element": null, "method": "Periodic cells of alternating semiconductor and contact, each with two interfaces and its own orientation of the contact, which takes the strain. The learned potential PET-MAD chose each cell's endings and arrangement. Our DFT code then relaxed all but the semiconductor's middle in r²SCAN (PAW, 480 eV). A barrier joins r²SCAN's Fermi level to the bulk's HSE06 band edges through the electrostatic potential in that middle, with spin–orbit coupling in the valence edge. It is the named face's, and the interface energy is the mean of that face's and the opposite one's. The interface energy is against the bulk semiconductor and the strained contact, whose strain energy is the learned potential's, at the chemical potentials given, which are in the middle of any range that is left free, and against the pure element for any added atoms. That with no reservoir has each cell at the potentials that favour it least, of those that the two crystals allow. A relaxation has settled once its forces are under 0.12 eV/Å and the next step promises under 0.03 eV, or once they are under 0.35 eV/Å and two steps have gained under 0.03 eV.", "check_against_measurements": {"summary": "This method failed its comparison with measurements on such contacts. Against 8 published barriers of cleanly laid or reacted contacts on bare 6H-SiC, it was 0.39 eV off (root mean square), and 0.18 eV too high on average. Seven more, on oxygen-covered 3C-SiC, were 0.71 eV too low. Over all 15, the difference between two contacts was 0.51 eV off, which is worse than the 0.41 eV of predicting none, and had the right sign in only 12 of 23 pairs that differ by 0.2 eV or more. Most compounds, and interface energies, are unchecked. The calculated gaps are 0.11 to 0.14 eV under the measured ones in Hara's thesis (Kyoto University). So these values are this method's, and aren't known to be a real contact's.", "properties": {}}, "notes": ["with one cell, the barrier is that of the arrangement found, and another search could give a different one", "on this polar face the barrier is rough, as the potential's slope in the semiconductor's middle is followed in a straight line to the face", "every interface is clean and at 0 K; the search lets the outer 3 to 4 Å of each crystal mix, which for a reactive metal can take up most or all of the contact, as that may be only 11 Å thick", "the search is short and can miss the lowest arrangement, and the barriers have no image lowering or band bending", "the k-mesh is shifted to leave out the zone's centre, so states at a band's very edge aren't sampled; a negative barrier means that the Fermi level lies in the band, and its size is rough", "VASP supplied the band edges' small steps from the k-mesh to the true extrema, and the spin–orbit shift", "the search could add or remove outer atoms, so the element that meets the contact needn't be the one that usually ends this face"], "electron_barrier_eV": 0.74, "hole_barrier_eV": 2.17, "hse06_band_gap_eV": 2.91, "interface_energy_J_per_m2": 0.97, "interface_energy_with_no_reservoir_J_per_m2": 1.31, "values_are": "means over the cells", "cells_without_a_result": 0, "barrier_standard_error_eV": 0.27, "barrier_standard_error_is": "from the 0.27 eV by which such a contact's cells usually scatter", "chemical_potentials_against_the_elements_eV": {"Si": -0.36, "C": -0.36, "Hf": -0.35, "Ga": -0.7}, "cells": [{"contact_face": "(110)", "contact_strains_percent": [1.2, -2.3], "area_angstrom2": 24.6, "formula": "C25Ga6Hf14Si24", "electron_barrier_eV": 0.74, "hole_barrier_eV": 2.17, "interface_energy_J_per_m2": 0.97, "rough_electron_barrier_at_the_opposite_face_eV": 0.14, "k_mesh": [6, 6, 1], "largest_force_eV_per_angstrom": 0.088, "relaxation_settled": true, "thickest_mixed_layer_angstrom": 0.0, "contact_atoms": 20, "contact_atoms_over_3.6_angstrom_from_the_semiconductors": 12, "structure_from_the_learned_potential": {"lattice_angstrom": [[0.0, 5.329, 0.0], [-4.615, -2.664, 0.0], [-0.644, -2.139, 36.047]], "species": ["Ga", "Ga", "Hf", "Hf", "Hf", "C", "C", "C", "Si", "Si", "Si", "C", "C", "C", "Si", "Si", "Si", "C", "C", "C", "Si", "Si", "Si", "C", "C", "C", "Si", "Si", "Si", "C", "C", "C", "Si", "Si", "Si", "C", "C", "C", "Si", "Si", "Si", "C", "C", "C", "Si", "Si", "Si", "C", "C", "C", "Si", "Si", "Si", "C", "Hf", "Hf", "Hf", "Ga", "Ga", "Hf", "Hf", "Hf", "Hf", "Ga", "Ga", "Hf", "Hf", "Hf", "Hf"], "cartesian_positions_angstrom": [[-0.764, 3.985, -14.18], [-3.08, 2.668, -14.179], [-3.093, -0.012, -12.532], [-1.532, 2.627, -11.978], [-0.026, 0.02, -11.979], [-4.61, 0.886, -10.41], [-3.076, -1.77, -10.411], [-1.55, 0.881, -10.396], [-4.583, -0.869, -9.738], [-1.569, -0.876, -9.738], [-3.082, 1.743, -9.738], [-4.617, -0.89, -7.868], [-1.538, 4.438, -7.867], [-3.078, 1.778, -7.867], [-4.616, -2.666, -7.227], [-1.539, 2.663, -7.227], [-3.077, -0.001, -7.222], [-3.078, 0.0, -5.347], [-0.002, -0.0, -5.348], [-1.539, 2.664, -5.348], [-0.001, 1.776, -4.712], [-1.539, 4.44, -4.713], [-3.077, 1.777, -4.713], [0.0, 1.776, -2.831], [-1.538, 4.441, -2.831], [-3.077, 1.776, -2.831], [-1.538, 0.888, -2.204], [-3.077, -1.776, -2.204], [0.0, 3.553, -2.204], [-1.538, 0.888, -0.317], [-3.077, -1.776, -0.317], [0.0, 3.553, -0.317], [-3.077, 0.0, 0.314], [0.0, 0.0, 0.314], [-1.538, 2.664, 0.314], [-3.077, 0.0, 2.206], [0.0, 0.0, 2.206], [-1.538, 2.664, 2.206], [-1.538, 0.888, 2.831], [-3.077, -1.776, 2.831], [0.0, 3.553, 2.831], [-1.536, 0.898, 4.731], [-3.085, -1.781, 4.724], [0.009, 3.55, 4.731], [0.004, 1.78, 5.362], [-1.543, 4.439, 5.305], [-3.072, 1.778, 5.362], [-1.553, 4.433, 7.156], [-3.086, 1.784, 7.285], [-4.612, -0.9, 7.286], [-0.071, 5.288, 7.83], [-1.537, 2.708, 7.859], [-3.036, -0.022, 7.862], [-0.3, 5.157, 9.653], [-2.926, 1.823, 10.012], [-4.511, -0.774, 10.012], [-1.514, 4.46, 11.263], [-3.743, 0.533, 12.38], [-1.414, 1.828, 12.382], [-3.717, 3.192, 13.31], [-2.146, 0.438, 14.752], [-0.698, 3.255, 14.753], [-3.73, 3.182, 16.215], [-3.726, 0.516, 17.126], [-1.419, 1.848, 17.127], [-1.418, 4.516, 18.087], [-4.454, -0.883, 19.488], [-2.994, 1.913, 19.489], [-1.424, 4.515, 21.057]]}, "structure_relaxed_in_r2scan": {"lattice_angstrom": [[0.0, 5.329, 0.0], [-4.615, -2.664, 0.0], [-0.639, -2.159, 35.98]], "species": ["Ga", "Ga", "Hf", "Hf", "Hf", "C", "C", "C", "Si", "Si", "Si", "C", "C", "C", "Si", "Si", "Si", "C", "C", "C", "Si", "Si", "Si", "C", "C", "C", "Si", "Si", "Si", "C", "C", "C", "Si", "Si", "Si", "C", "C", "C", "Si", "Si", "Si", "C", "C", "C", "Si", "Si", "Si", "C", "C", "C", "Si", "Si", "Si", "C", "Hf", "Hf", "Hf", "Ga", "Ga", "Hf", "Hf", "Hf", "Hf", "Ga", "Ga", "Hf", "Hf", "Hf", "Hf"], "cartesian_positions_angstrom": [[-0.792, 4.013, -14.162], [-3.078, 2.65, -14.166], [-3.077, 0.004, -12.411], [-1.522, 2.638, -11.969], [-0.016, 0.031, -11.968], [-4.604, 0.888, -10.394], [-3.072, -1.767, -10.394], [-1.554, 0.88, -10.392], [-4.585, -0.869, -9.752], [-1.562, -0.877, -9.75], [-3.08, 1.751, -9.748], [-4.617, -0.888, -7.871], [-1.536, 4.441, -7.869], [-3.076, 1.779, -7.868], [-4.615, -2.664, -7.237], [-1.538, 2.665, -7.237], [-3.076, 0.001, -7.235], [-3.077, -0.0, -5.346], [0.0, 0.0, -5.347], [-1.538, 2.665, -5.347], [-0.001, 1.776, -4.716], [-1.538, 4.441, -4.716], [-3.077, 1.777, -4.716], [0.0, 1.776, -2.831], [-1.538, 4.441, -2.831], [-3.077, 1.776, -2.831], [-1.538, 0.888, -2.204], [-3.077, -1.776, -2.204], [0.0, 3.553, -2.204], [-1.538, 0.888, -0.317], [-3.077, -1.776, -0.317], [0.0, 3.553, -0.317], [-3.077, 0.0, 0.314], [0.0, 0.0, 0.314], [-1.538, 2.664, 0.314], [-3.077, 0.0, 2.206], [0.0, 0.0, 2.206], [-1.538, 2.664, 2.206], [-1.538, 0.888, 2.831], [-3.077, -1.776, 2.831], [0.0, 3.553, 2.831], [-1.539, 0.895, 4.721], [-3.086, -1.78, 4.712], [0.004, 3.55, 4.721], [0.001, 1.779, 5.359], [-1.547, 4.437, 5.312], [-3.075, 1.778, 5.358], [-1.557, 4.433, 7.158], [-3.087, 1.78, 7.264], [-4.62, -0.896, 7.266], [-0.071, 5.289, 7.834], [-1.544, 2.71, 7.879], [-3.041, -0.024, 7.88], [-0.314, 5.149, 9.648], [-2.94, 1.852, 10.061], [-4.491, -0.8, 10.057], [-1.445, 4.495, 11.337], [-3.729, 0.548, 12.388], [-1.39, 1.827, 12.386], [-3.664, 3.213, 13.306], [-2.145, 0.439, 14.762], [-0.69, 3.258, 14.766], [-3.72, 3.182, 16.194], [-3.721, 0.517, 17.126], [-1.416, 1.852, 17.121], [-1.415, 4.517, 18.079], [-4.465, -0.887, 19.461], [-2.984, 1.916, 19.462], [-1.404, 4.51, 21.062]]}}], "notes_on_the_results": {"notes": ["the search could add or remove atoms at the chemical potentials given, as if from a reservoir, and the interface energy includes what that gained; had the two crystals been their only source, with pure elements left over, the same cells would give 1.31 J/m², or less if those elements reacted in turn"]}, "run_times": ["structure search with the learned potential PET-MAD, 3 runs (69 to 158 atoms): 504 to 1,044 s each on 16 vCPUs (AMD EPYC).", "r²SCAN relaxation in our DFT code (69 atoms): 89 s on 16 vCPUs (AMD EPYC).", "r²SCAN single point in our DFT code (69 atoms): 169 s on 16 vCPUs (AMD EPYC)."]}